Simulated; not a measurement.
{"material": "amorphous Ge₃₀Te₃₇Se₃₃", "family": "infrared chalcogenide glasses", "design": {"base": "Se", "second": "Te", "second_percent": 37, "third": "Ge", "third_percent": 30, "fourth": null, "fourth_percent": 0}, "nominal_atomic_percent": {"Ge": 30.0, "Se": 33.0, "Te": 37.0}, "method": "One cell of this glass, which learned potentials quenched from the melt and DFT then relaxed. One cell's values scatter about the glass's. The melts were cooled under a load, which was chosen to bring six trial glasses near their measured densities. So fast a quench leaves more disorder than a real glass has, and the composition may really crystallise or unmix. VASP then calculated the cells in r²SCAN+rVV10 at one k-point, without spin. A cell counts as relaxed if no force is over 0.15 eV/Å. A learned potential proposes how the ions follow a strain or a field, and directions in which it slides are pinned. That can leave one cell's modulus a fifth too high. The moduli are Voigt's averages, an upper bound. Neighbours are counted within 0.4 Å of the sum of their covalent radii but not across four-membered rings, and their means are over the atoms. The mean bond length averages each kind of bond's median. The formation energy is from the elements' crystals and molecules, whose runs had their own cutoff and k-meshes, with no correction. The electrons' responses are plain r²SCAN's. The spectrum is of independent electrons on a finer mesh, with the empty bands raised by HSE06's shift. Tauc's line is fitted where α is 100,000 to 400,000 per cm. The index is at 1550 nm, from that spectrum alone. The index leaves out the defects' absorption, below the Tauc gap or under 0.25 eV in r²SCAN. A nearly gapless cell's index can be a fifth from the others'.", "check_against_measurements": {"summary": "Against measurements on chalcogenide films and glasses, this method's mean error, and its root-mean-square error in a change, were: density 3% low and 4% (32 cases, and 1 with no value); Young's modulus 14% low and 20% (32 cases); index 7% high and 11% (18 cases); dielectric constant κ 4% high and 24% (8 cases, and 2 with no value); Tauc gap 22% low and 29% (27 cases). Over amorphous materials of all sorts, they were 1% high and 2% for 50 bond lengths, and 1% high and 13% for 53 coordination numbers. Between like materials the Tauc gap did no better than predicting no change. There were too few cases to judge dielectric constant κ. No formation energy or thermal conductivity was compared.", "properties": {"density": {"bar": "met", "least_change_taken_as_resolved": "10%"}, "Young's modulus": {"bar": "missed, with an error in a change of 20%, against a bar of 13% and 44% for predicting no change", "least_change_taken_as_resolved": "22%"}, "refractive index": {"bar": "missed, with an error in a change of 11%, against a bar of 3.5% and 22% for predicting no change", "least_change_taken_as_resolved": "13%"}, "mean bond length": {"bar": "missed, with an error in a change of 2.7% among films, against a bar of 2% and 22% for predicting no change", "least_change_taken_as_resolved": "4%"}, "mean coordination number": {"bar": "missed, with an error in a change of 13% (15% among films), against a bar of 10% and 69% for predicting no change", "least_change_taken_as_resolved": "17%"}}, "failed": {"Tauc gap, between like materials": "an error in a change of 29%, against a bar of 9% and 24% for predicting no change"}}, "atoms_in_the_cell": {"Ge": 30, "Se": 33, "Te": 37}, "density_g_per_cm3": 4.841, "youngs_modulus_gpa": 16.336, "mean_coordination": 2.62, "mean_bond_length_angstrom": 2.531, "formation_energy_ev_per_atom": -0.052, "refractive_index": 3.306, "tauc_gap_ev": 1.021, "bulk_modulus_gpa": 14.287, "shear_modulus_gpa": 6.238, "hse06_gap_between_levels_at_gamma_ev": 0.967, "failures": ["It gave no response to a field. The electrons didn't reach self-consistency."], "structure_from_the_learned_potential": {"cubic_cell_side_angstrom": 14.775, "positions_angstrom": {"Ge": [[9.974, 12.198, 8.257], [9.775, 9.122, 6.316], [4.549, 3.04, 8.899], [4.298, 0.152, 5.051], [8.191, 3.772, 12.241], [14.156, 11.396, 14.587], [3.596, 8.218, 10.489], [0.87, 8.645, 1.439], [0.429, 12.34, 7.816], [7.288, 12.589, 5.75], [11.702, 2.635, 11.12], [9.508, 13.557, 5.224], [3.691, 7.482, 1.054], [7.449, 6.874, 0.746], [14.394, 3.335, 8.572], [3.631, 3.289, 4.477], [14.659, 6.628, 7.095], [11.151, 13.491, 0.86], [6.371, 5.081, 6.564], [11.092, 2.504, 0.228], [11.595, 7.284, 6.193], [2.445, 13.713, 10.392], [10.638, 6.196, 0.692], [6.307, 8.769, 12.885], [12.367, 8.286, 14.107], [13.489, 0.411, 8.173], [4.62, 1.754, 12.087], [14.188, 0.875, 1.944], [1.721, 7.926, 8.096], [12.811, 13.928, 10.188]], "Se": [[3.006, 1.768, 6.216], [3.495, 6.469, 8.801], [12.327, 2.436, 7.741], [11.01, 3.944, 13.141], [14.343, 12.089, 10.052], [14.293, 9.644, 13.036], [5.967, 14.349, 6.622], [11.477, 10.558, 7.453], [0.817, 1.327, 8.859], [0.849, 4.449, 6.91], [1.288, 8.834, 10.25], [14.479, 10.613, 2.06], [8.063, 7.003, 13.262], [10.227, 14.349, 7.304], [13.879, 13.714, 6.386], [7.758, 11.426, 7.83], [9.982, 0.452, 14.532], [4.477, 7.134, 12.348], [5.802, 8.634, 0.956], [12.743, 13.867, 2.586], [2.663, 12.988, 8.042], [12.558, 5.752, 2.191], [2.271, 8.625, 14.292], [5.542, 3.785, 11.284], [4.347, 5.425, 5.266], [12.654, 6.728, 8.321], [0.204, 10.398, 6.438], [11.927, 7.137, 11.986], [11.931, 11.974, 14.006], [2.491, 8.013, 3.063], [9.191, 7.661, 2.113], [13.488, 2.398, 0.273], [6.622, 2.965, 7.505]], "Te": [[14.179, 4.662, 10.802], [4.613, 11.893, 2.672], [1.563, 3.801, 2.903], [9.358, 0.912, 3.813], [14.509, 2.143, 4.182], [6.569, 4.449, 1.31], [4.832, 0.406, 9.872], [9.234, 4.368, 9.855], [2.088, 4.4, 11.344], [5.832, 0.504, 14.018], [7.213, 13.681, 12.216], [13.848, 7.306, 4.769], [11.406, 9.514, 11.231], [13.241, 0.648, 12.19], [9.113, 7.573, 8.603], [10.834, 11.504, 4.281], [2.221, 2.191, 13.027], [5.158, 1.566, 3.004], [10.493, 12.797, 10.708], [6.297, 7.137, 8.298], [7.303, 14.3, 2.635], [9.749, 3.877, 2.0], [9.315, 11.896, 1.924], [6.353, 10.58, 4.366], [8.067, 11.617, 13.717], [1.069, 13.201, 13.702], [9.098, 1.689, 10.627], [3.686, 11.67, 11.771], [2.63, 9.629, 6.405], [5.058, 10.265, 9.826], [8.081, 5.823, 4.738], [10.39, 4.965, 5.906], [3.888, 4.948, 0.577], [1.737, 14.686, 1.114], [2.803, 12.873, 4.457], [14.3, 6.541, 0.529], [8.673, 9.453, 10.668]]}}, "structure_relaxed_by_dft": {"cubic_cell_side_angstrom": 14.829, "positions_angstrom": {"Ge": [[10.096, 12.242, 8.279], [9.584, 9.004, 6.518], [4.579, 3.08, 8.747], [4.334, 0.121, 5.015], [8.062, 3.687, 12.077], [14.155, 11.404, 14.713], [3.592, 8.279, 10.592], [0.875, 8.657, 1.49], [0.611, 12.444, 7.816], [7.389, 12.649, 5.861], [11.131, 2.342, 11.321], [9.589, 13.623, 5.296], [3.685, 7.446, 1.111], [7.446, 6.746, 0.635], [14.479, 3.485, 8.58], [3.687, 3.303, 4.491], [14.622, 6.742, 7.2], [11.207, 13.506, 0.893], [6.486, 5.114, 6.605], [11.074, 2.403, 0.221], [11.5, 7.241, 6.256], [2.445, 13.827, 10.438], [10.745, 6.051, 0.75], [6.244, 8.785, 13.026], [12.414, 8.314, 14.21], [13.696, 0.522, 8.08], [4.688, 1.85, 12.021], [14.218, 0.942, 2.049], [1.636, 7.969, 8.263], [12.922, 14.016, 9.999]], "Se": [[3.06, 1.752, 6.211], [3.411, 6.507, 8.939], [12.449, 2.49, 7.694], [10.931, 3.845, 13.167], [14.541, 12.265, 10.067], [14.382, 9.632, 13.19], [5.983, 14.4, 6.623], [11.484, 10.568, 7.282], [0.885, 1.489, 8.936], [0.812, 4.594, 6.841], [1.311, 9.012, 10.381], [14.594, 10.67, 2.129], [8.057, 6.996, 13.223], [10.421, 14.39, 7.349], [14.173, 13.845, 6.342], [7.81, 11.644, 8.037], [10.067, 0.329, 14.465], [4.431, 7.159, 12.46], [5.844, 8.5, 1.064], [12.824, 13.893, 2.59], [2.837, 13.077, 8.107], [12.538, 5.95, 2.435], [2.259, 8.58, 14.378], [5.591, 3.901, 11.153], [4.396, 5.41, 5.362], [12.577, 6.597, 8.372], [0.283, 10.498, 6.48], [11.879, 7.176, 12.098], [11.86, 11.811, 14.211], [2.487, 7.997, 3.118], [9.201, 7.512, 2.012], [13.457, 2.388, 0.317], [6.747, 2.977, 7.511]], "Te": [[14.323, 4.919, 10.754], [4.787, 11.829, 2.764], [1.616, 3.825, 2.926], [9.522, 0.921, 3.848], [14.507, 2.315, 4.239], [6.585, 4.261, 1.026], [4.837, 0.494, 9.809], [9.683, 4.027, 9.79], [2.1, 4.471, 11.372], [6.026, 0.572, 13.874], [7.107, 13.724, 11.902], [13.815, 7.641, 4.947], [11.45, 9.544, 11.236], [13.209, 0.863, 11.957], [9.108, 7.623, 8.852], [10.789, 11.436, 4.463], [2.336, 2.215, 13.056], [5.222, 1.625, 3.057], [10.723, 12.793, 10.71], [6.375, 7.157, 8.353], [7.511, 14.307, 2.631], [9.628, 3.716, 1.903], [9.282, 12.066, 2.03], [6.423, 10.572, 4.588], [8.295, 11.771, 13.445], [0.68, 13.48, 13.758], [8.751, 1.28, 10.702], [3.642, 11.786, 11.882], [2.641, 9.568, 6.5], [5.082, 10.359, 10.018], [8.087, 5.867, 4.697], [10.558, 4.945, 5.399], [3.819, 4.929, 0.563], [1.651, 14.775, 1.11], [2.866, 12.88, 4.407], [14.284, 6.535, 0.671], [8.668, 9.813, 11.064]]}}, "run_times": ["melt and quench on a learned NEP in LAMMPS, and an anneal on PET-MAD-S 1.6, 6 runs (100 atoms): 913 to 975 s each on 4 vCPUs (AMD EPYC).", "r²SCAN+rVV10 relaxation in VASP, 6 runs (100 atoms): 1,010 to 2,536 s each on 16 vCPUs (AMD EPYC).", "r²SCAN response to a field in VASP, 2 runs (100 atoms): 1,829 to 5,379 s each on 16 vCPUs (AMD EPYC, Intel Xeon).", "r²SCAN+rVV10 force constants in VASP, 2 runs (100 atoms): 610 to 1,131 s each on 16 vCPUs (AMD EPYC).", "r²SCAN+rVV10 elastic constants in VASP, 6 runs (100 atoms): 989 to 1,657 s each on 16 vCPUs (AMD EPYC, Intel Xeon).", "HSE06 levels in VASP, 4 runs (100 atoms): 215 to 271 s each on 16 vCPUs (AMD EPYC, Intel Xeon).", "r²SCAN optical spectrum in VASP, 4 runs (100 atoms): 802 to 869 s each on 16 vCPUs (AMD EPYC).", "r²SCAN response to a field in VASP, with no result, 2 runs: 135 to 5,453 s each on 16 vCPUs (AMD EPYC)."]}